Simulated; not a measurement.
{"formula": "PdAg", "space_group": "R-3m", "property": "orbital make-up of the electronic states", "method": {"name": "r²SCAN, with Löwdin's projections of the states", "program": "our DFT code", "known_error": "In our tests on 61 crystals, our DFT code and VASP agreed within 0.05 eV on a centre and 1 point on a share nine times in ten, but another choice of orbitals often changes a share by 10 to 60% of itself, and typically moves a centre by 0.1 eV, or by 0.3 for an early metal's d and 0.7 for a metal's p."}, "notes": ["Our DFT code projects the states on free atoms' orbitals, made orthogonal by Löwdin's method, and our own script averages over energy, so counts and shares are approximate.", "A shell's centre is the mean energy of the middle 80% of its filled states, over all its element's atoms, and its marks are the means around their 10% and 90% points. Its count includes its share of the bonds, so a formally empty shell has one too.", "Energies are from the Fermi level, and states are counted down to −12 eV. A shell may have gaps between its marks, so its centre is a mean and needn't be a level. Weight in a distant band can pull a mark far out, and the centre too.", "Densities of states are of both spins, and are converged to about 5%, except beside narrow peaks and in dips. Those at the Fermi level are averaged over about 0.1 eV, so beside a steep edge they take in its tail.", "The rest of the states lies in shells that aren't named, such as most elements' outer s, or in no orbital, as between the atoms. Most metals' empty p shells aren't projected on, so their neighbours' counts and shares take in part of that weight."], "structure": {"cell": {"a": 2.825, "c": 13.851}, "sites": [["Pd", "3a", 0, 0, 0], ["Ag", "3b", 0, 0, 0.5]], "relaxed_in": "r²SCAN", "starting_structure": "a calculated one from the Materials Project"}, "values": {"filled_shells": {"Pd 4d": {"electrons_per_atom": 9.4, "centre_eV": -2.12, "lower_mark_eV": -4.4, "upper_mark_eV": -0.7}, "Ag 4d": {"electrons_per_atom": 9.9, "centre_eV": -4.41, "lower_mark_eV": -5.7, "upper_mark_eV": -2.4}}, "states_at_the_fermi_level_per_eV_per_atom": 0.48, "mean_states_per_eV_per_atom_in_ranges_from_the_fermi_level": {"−1.5 to 0 eV": 1.33, "−0.3 to 0 eV": 0.51, "0 to 0.3 eV": 0.33, "0 to 1.5 eV": 0.29}, "shares_at_the_fermi_level_percent": {"Pd 4d": 75, "Ag 4d": 4, "the rest": 22}, "states_at_the_fermi_level_per_eV_per_atom_of_its_element": {"Pd 4d": 0.72, "Ag 4d": 0.035}}, "ground_state": {"method": "r²SCAN", "program": "our DFT code", "energy_above_hull_meV_per_atom": 0, "magnetic_order": "none"}, "notes_on_the_results": {"notes": ["Within 1.5 eV of the Fermi level the density of states, per eV and atom and averaged over about 0.1 eV, is highest (2.29) at −0.95 eV. Within 1.5 eV of the Fermi level it is lowest (0.27) at the upper end of that range."]}, "run_times": {"this_property": ["Our DFT code, r²SCAN single point with density of states (2 atoms, 15×15×15 k-mesh, 27×27×27 k-mesh for the density of states): 27 s on 4 vCPUs (AMD EPYC)."]}}